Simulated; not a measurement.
{"formula": "RbGaSi3O8", "space_group": "P-1", "property": "relaxed structure and formation energy", "method": {"name": "r²SCAN", "program": "dft", "known_error": "On oxides and halides in our tests, it missed measured formation enthalpies by 0.07 eV per atom and volumes by 1% on average. Its competing phases and elements may have used any of our builds. Put on one zero, their energies agreed within 0.13 meV per atom in nine of ten, but about one magnetic run in fifty ended in another state."}, "notes": ["A learned potential took the relaxation's first steps, and DFT finished it. No distortion of lower symmetry was looked for, except any that an order of spins or orbitals brings, so the crystal may be unstable against one.", "The hull is built from a list of measured and predicted phases of these elements, in the same method. Most of those were relaxed by a learned potential and then loosely by DFT, which in a few left the potential's cell as it was.", "A label such as Si1 counts that element's sites, in the structure's order.", "The formation energy is relative to bcc Rb, α-Ga, diamond Si and O₂ molecules.", "Our list of phases has no other structure of this formula, so none was compared.", "The gap in r²SCAN is typically 20 to 30% too narrow, by our tests."], "values": {"formation_energy_eV_per_atom": -2.796, "energy_above_hull_meV_per_atom": 0, "cohesive_energy_eV_per_atom": 5.9, "band_gap_eV": 5.32, "gap_is_direct": false, "least_direct_gap_eV": 5.38, "density_g_per_cm3": 3.19, "volume_Å3_per_atom": 14.72, "magnetic_order": "none", "dimensions_of_bonding": 3, "is_polar": false, "nearest_neighbours_Å": {"Si–O": 1.59, "Ga–O": 1.81, "Rb–O": 2.92}, "neighbours": {"Rb": "10 O at 2.92 to 3.32 Å", "Ga": "4 O (1 at 1.81, 1 at 1.82 and 2 at 1.83 Å) [GaO₄ tetrahedron, angles 103 to 116°]", "Si1, Si2 and Si3": "4 O at 1.59 to 1.64 Å [SiO₄ tetrahedron, angles 104 to 114°]", "O1": "1 Si at 1.60 Å, 1 Ga at 1.83 Å (Si–O–Ga 140°) and 2 Rb at 2.98 and 3.06 Å", "O2, O4 and O7": "1 Si at 1.59 to 1.61 Å, 1 Ga at 1.81 to 1.83 Å (Si–O–Ga 128 to 144°) and 1 Rb at 2.92 to 3.05 Å", "O3, O5 and O8": "2 Si at 1.62 to 1.64 Å (129 to 154° apart) and 1 Rb at 3.26 to 3.32 Å", "O6": "2 Si at 1.62 and 1.64 Å (144° apart) and 2 Rb at 3.06 and 3.26 Å"}, "shortest_distances_of_other_pairs_Å": {"Si–Si": 2.95, "Ga–Si": 3.08, "Rb–Si": 3.67, "Rb–Ga": 3.72}, "lowest_mixture_of_other_formulas": [{"formula": "Rb2Ga2Si3O10", "space_group": "C2", "share_of_atoms": 0.654, "formation_energy_eV_per_atom": -2.653, "structure_is_by_analogy": true}, {"formula": "SiO2", "space_group": "P3_221", "share_of_atoms": 0.346, "formation_energy_eV_per_atom": -3.021, "structure_is_from": "the Materials Project"}], "energy_above_that_mixture_meV_per_atom": -15}, "structure": {"cell": {"a": 7.326, "b": 7.764, "c": 8.073, "alpha": 111.08, "beta": 105.07, "gamma": 104.37}, "sites": [["Rb", "2i", 0.1442, 0.2958, 0.287], ["Ga", "2i", 0.2106, 0.8152, 0.2032], ["Si", "2i", 0.2387, 0.197, 0.8226], ["Si", "2i", 0.3308, 0.5995, 0.8453], ["Si", "2i", 0.3509, 0.8344, 0.6059], ["O", "2i", 0.0287, 0.1444, 0.8532], ["O", "2i", 0.199, 0.649, 0.9715], ["O", "2i", 0.2446, -0.0057, 0.6748], ["O", "2i", 0.257, 0.7158, 0.3746], ["O", "2i", 0.2712, 0.3583, 0.7369], ["O", "2i", 0.2756, 0.6612, 0.6719], ["O", "2i", 0.405, 0.0635, 0.2983], ["O", "2i", 0.4239, 0.2914, 0.0321]], "relaxed_in": "r²SCAN", "before_relaxation": {"source": "a guess, made by putting other elements into another crystal's structure, and relaxing or resizing it with learned potentials", "space_group": "P-1", "cell": {"a": 7.34, "b": 7.753, "c": 8.081, "alpha": 110.98, "beta": 105.07, "gamma": 103.82}, "sites": [["Rb", "2i", 0.141, 0.2986, 0.2869], ["Ga", "2i", 0.2122, 0.8213, 0.2068], ["Si", "2i", 0.2392, 0.1986, 0.8251], ["Si", "2i", 0.3339, 0.6018, 0.8478], ["Si", "2i", 0.3529, 0.8348, 0.6059], ["O", "2i", 0.0286, 0.1407, 0.8524], ["O", "2i", 0.2062, 0.6578, 0.977], ["O", "2i", 0.2534, 0.0001, 0.6798], ["O", "2i", 0.2527, 0.7175, 0.3756], ["O", "2i", 0.2691, 0.3607, 0.7399], ["O", "2i", 0.2786, 0.664, 0.6745], ["O", "2i", 0.4044, 0.0695, 0.3059], ["O", "2i", 0.4217, 0.2946, 0.035]]}}, "notes_on_the_results": {"notes": ["Through its 4 O, Ga shares corners with 4 Si. Through their 4 O, Si1 and Si2 each share corners with 1 Ga and 3 Si (Si–O–Si 129 to 154°). Through its 4 O, Si3 shares corners with 2 Ga and 2 Si (Si–O–Si 144 to 154°). That count leaves out Rb.", "The relaxed crystal is itself among the listed phases, one built by analogy with a form of RbAlSi₃O₈.", "No moments survive from a start with parallel spins.", "The band gap is indirect, from the zone-boundary point k = (0.5, 0, −0.5) to Γ. The least direct gap lies at Γ. Here k is in the reciprocal axes of the conventional cell."]}, "run_times": {"relaxation_and_ground_state": ["The learned potential PET-MAD, first guess at the structure, which DFT may not use (26 atoms): 14 s on 4 vCPUs (AMD EPYC).", "r²SCAN single point, 2 runs (26 atoms): 11 s (120 k-points) and 15 s (36 k-points, spin-polarised) on 16 vCPUs.", "r²SCAN relaxation (26 atoms, 36 k-points, 5 steps): 12 s on 16 vCPUs (Intel Xeon).", "r²SCAN single point with band energies, 2 runs (26 atoms, 36 k-points): 8 s (bands at 29 k-points) and 44 s (bands at 124 k-points) on 16 vCPUs.", "Together these used 25 vCPU-minutes."]}}